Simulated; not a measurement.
{"formula": "Ba2SiSe4", "space_group": "P2_1/m", "property": "point defect", "of": {"defect": "Si on Se's site", "site": ["Se", "2e", 0.589, 0.25, 0.3595]}, "method": {"name": "r²SCAN+rVV10 supercell at one k-point, searched from several starting structures in PBEsol, corrected for its size, and set against HSE06's band edges", "program": "VASP 6.6.1, with our DFT code for the band edges and the permittivity, and pydefect 0.10.1 for the correction", "known_error": "This sort of defect wasn't checked systematically, but donors' levels deeper than 0.1 eV were 0.4 eV from measured ones on average, and anion vacancies' 0.6 eV; formation energies were 0.5 eV off for Schottky and Frenkel pairs, nearly all in halides, and a like calculation of neutral oxygen vacancies was 0.8 eV off."}, "notes": ["Charges from +2 to −2 were calculated, in a supercell of 56 atoms whose images lie 11.8 Å apart. There, at one mean-value k-point, away from Γ, VASP relaxed 19 defect structures with PBEsol, and then, with r²SCAN+rVV10, the best at each charge that the defect held. A relaxation stops, often at its first step in the second functional, once it is predicted to gain under 4 meV more in the first or 8 meV in the second, and that gain is counted. One that runs out of steps may have up to 50 meV left. The size correction (after Kumagai and Oba) uses a static permittivity of 10.3 to 18.2 by axis. Of three sites it is on the one that is lowest at a charge of −2, by 0.06 and 0.52 eV in PBEsol. Its other charges were started only there, and on another site its levels may differ.", "Each charge's spin was chosen at a k-point that splits degenerate levels, and in PBEsol unless another came close there, so a higher one may be the true one. Only the nearest neighbours are listed, so longer bonds may be left out. HSE06 often makes so wide a gap too narrow, by a few tenths of an eV or, in the widest, by over 2 eV, so levels may lie further from one edge or both than is given, and one just inside the true gap may be missed. The edges' error also passes into the formation energies of charged states, and of those with a shallow or localised carrier.", "The remaining notes are on the crystal's structure and ground state.", "The gap in r²SCAN+rVV10 is typically 20 to 30% too narrow, by our tests."], "caution": "The crystal's structure or ground state is in some doubt; see the notes after the results.", "values": {"host_band_gap_eV": 3.25, "stable_charges": [2, 1, 0, -1, -2], "transition_levels": [{"charges": "+2/+1", "above_valence_band_eV": 0.5, "below_conduction_band_eV": 2.75}, {"charges": "+1/0", "above_valence_band_eV": 1.34, "below_conduction_band_eV": 1.91}, {"charges": "0/-1", "above_valence_band_eV": 1.85, "below_conduction_band_eV": 1.4}, {"charges": "-1/-2", "above_valence_band_eV": 2.51, "below_conduction_band_eV": 0.74}], "formation_energy_with_fermi_level_at_valence_band_top_eV": {"+2": 1.07, "+1": 1.57, "0": 2.92, "-1": 4.77, "-2": 7.28}, "formation_energy_with_fermi_level_in_mid_gap_eV": 2.92, "growth_for_these_energies": {"favours_the_defect": "most", "chemical_potentials_from_elements_at_0_K_eV": {"Si": 0.0, "Se": -1.22}, "in_equilibrium_with": ["elemental Si", "solid BaSe from the Materials Project"]}, "opposite_growth": {"chemical_potentials_from_elements_at_0_K_eV": {"Si": -2.17, "Se": -0.14}, "in_equilibrium_with": ["solid BaSe from the Materials Project", "solid BaSe₃ from the Materials Project"], "adds_to_formation_energy_eV": 3.26}, "unpaired_electrons": {"+2": 0, "+1": 1, "0": 2, "-1": 1, "-2": 0}, "capture_of_a_carrier": {"charge_before": -1, "captures": "hole", "zero_phonon_line_eV": 1.85, "relaxation_energy_eV": 0.45, "mean_phonon_energy_meV": 28, "huang_rhys_factor": 16.0, "classical_barrier_to_nonradiative_capture_eV": 1.11, "emission_peak_if_radiative_eV": 1.4, "emission_width_at_300_K_eV": 0.37}}, "structure": {"cell": {"a": 6.878, "b": 7.03, "c": 9.194, "beta": 109.24}, "sites": [["Ba", "2e", 0.2088, 0.25, 0.0415], ["Ba", "2e", 0.2956, 0.25, 0.5813], ["Si", "2e", 0.8007, 0.25, 0.2148], ["Se", "2e", 0.589, 0.25, 0.3595], ["Se", "2e", 0.6444, 0.25, 0.9534], ["Se", "4f", 0.0112, 0.5052, 0.277]], "relaxed_in": "r²SCAN+rVV10", "starting_structure": "a calculated one from the Materials Project"}, "ground_state": {"method": "r²SCAN+rVV10", "program": "our DFT code", "energy_above_hull_meV_per_atom": 0, "magnetic_order": "none"}, "notes_on_the_results": {"notes": ["Aligned by the mean electrostatic potential, HSE06's valence-band top lies 0.31 eV below r²SCAN+rVV10's, and its conduction-band bottom 0.18 eV above r²SCAN+rVV10's, whose gap is 2.76 eV with the supercell's settings. Unless it is said below, a deep level stays put while those edges move, so its depth changes by that edge's shift.", "At a charge of −2, it has 1 Si at 2.22 Å and 2 Ba at 3.16 to 3.22 Å, where Se had 1 Si at 2.27 Å and 2 Ba at 3.22 to 3.31 Å. At a charge of −1, with one unpaired electron and 58% of the atoms' spin on one Si, it has 1 Si at 2.28 Å and 2 Ba at 3.21 Å, where Se had 1 Si at 2.27 Å and 2 Ba at 3.22 to 3.31 Å. At a charge of 0, with two unpaired electrons and 60% of the atoms' spin on one Si, it has 1 Si at 2.32 Å and 2 Ba at 3.32 to 3.37 Å, where Se had 1 Si at 2.27 Å and 2 Ba at 3.22 to 3.31 Å. At a charge of +1, with one unpaired electron and 61% of the atoms' spin on one Si, it has 1 Si at 2.31 Å and 1 Se at 2.44 Å, where Se had 1 Si at 2.27 Å and 1 Ba at 3.22 Å (of which 1 Ba is now 3.52 Å away), and lies 0.6 Å off the site, and one Se atom has moved 0.8 Å towards the defect's site. At a charge of +2, it has 1 Si at 2.40 Å and 2 Se at 2.40 to 2.59 Å, where Se had 1 Si at 2.27 Å and 1 Ba at 3.22 Å (of which 1 Ba is now 4.15 Å away), and lies 1.0 Å off the site, and one Se atom has moved 1.0 Å towards the defect's site.", "At a charge of −1 the defect can capture a hole from the valence-band top, which frees 1.85 eV. The atoms then move, by 4.0 amu^½ Å in mass-weighted distance, and give 0.45 eV to phonons, so the emission peaks at 1.40 eV. Of that relaxation, 0.20 eV is the correction for the cell's size, mostly for the ions' polarisation beyond it. The motion and its forces are only those within the cell. By the forces that set off that motion, the phonons' mean energy is 28 meV, and so the Huang–Rhys factor is 16. That makes the band 0.26 eV wide at half its height in the cold, and 0.37 eV at 300 K. The two states' parabolas cross 1.1 eV up, which is the classical barrier to capture without light. Any error in HSE06's gap passes into these energies. Stiff modes rule the phonons' mean energy, so the Huang–Rhys factor is a lower bound. The hole is taken from its band's edge, though by this method it first traps itself in this crystal, by 0.23 eV, which would lower the zero-phonon line by as much. In our tests in GaN, this method's emission peaks were 0.15 to 0.9 eV too low.", "The remaining notes are on the crystal's structure and ground state.", "Learned potentials relaxed some other structures of this formula and put them higher, and DFT didn't calculate them, so one may still be lower."]}, "run_times": {"this_property": ["Our DFT code, r²SCAN single point, 2 runs (14 atoms): 5 s (24 k-points) and 21 s (96 k-points) on 4 vCPUs.", "Our DFT code, r²SCAN single point with band energies, 4 runs (14 atoms): from 14 s (24 k-points, bands at 11 k-points) to 31 s (24 k-points, bands at 75 k-points) on 4 vCPUs, summing to 90 s.", "Our DFT code, HSE06 single point with band energies (14 atoms, 24 k-points, bands at 1 k-point): 2.8 min on 16 vCPUs (AMD EPYC).", "Our DFT code, r²SCAN DFPT Γ-point phonons, permittivity and Born charges with their ground state (14 atoms, 36 k-points, 96-point k-mesh for the density and further k-points of its own for the field's response): 2.9 min on 16 vCPUs (AMD EPYC).", "pydefect, finite-size charge corrections, 24 runs: 2 to 5 s each on 4 vCPUs (AMD EPYC), summing to 62 s.", "Its runs, timed or not, include those on the perfect crystal, and any on an element, but not those behind its hull of competing phases."]}}